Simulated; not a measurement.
{"material": "amorphous Ta₉₀Zr₁₀ oxide", "family": "amorphous high-κ oxides", "design": {"base": "Ta", "second": "Zr", "second_percent": 10, "third": null, "third_percent": 0, "fourth": null, "fourth_percent": 0, "nitrogen": 0}, "nominal_atomic_percent": {"O": 71.01, "Ta": 26.09, "Zr": 2.9}, "method": "One cell of this glass, which learned potentials quenched from the melt and DFT then relaxed. One cell's values scatter about the glass's. Springs kept the hot anions from pairing. So fast a quench leaves more disorder than a real glass has, and the composition may really crystallise or unmix. VASP then calculated the cells in r²SCAN+rVV10 at one k-point, without spin. A cell counts as relaxed if no force is over 0.15 eV/Å. A learned potential proposes how the ions follow a strain or a field, and directions in which it slides are pinned. That can leave one cell's modulus a fifth too high. The moduli are Voigt's averages, an upper bound. Neighbours are counted within 1.32 times the cation's usual distance to its three nearest anions, and their means are over the cations. The mean bond length averages each kind of bond's median. The formation energy is from the elements' crystals and molecules, whose runs had their own cutoff and k-meshes, with no correction. The electrons' responses are plain r²SCAN's. The spectrum is of independent electrons on a finer mesh, with the empty bands raised by HSE06's shift. Tauc's line is fitted where α is 30,000 to 200,000 per cm, and no gap is given where it ends well below the cells' lowest transitions. The index is at 633 nm, from ε∞ in a finite field, with that spectrum's dispersion.", "check_against_measurements": {"summary": "Against measurements on dense films and bulk glasses of oxides and oxynitrides, this method's mean error, and its root-mean-square error in a change, were: density 1% low and 5% (45 cases); Young's modulus 18% low and 21% (29 cases); index 1% high and 3% (34 cases); dielectric constant κ 3% low and 37% (76 cases); Tauc gap 13% low and 23% (31 cases, and 1 with no value). Over amorphous materials of all sorts, they were 1% high and 2% for 50 bond lengths, and 1% high and 13% for 53 coordination numbers. No formation energy or thermal conductivity was compared.", "properties": {"density": {"bar": "met", "least_change_taken_as_resolved": "12%"}, "Young's modulus": {"bar": "missed, with an error in a change of 21% (23% among films), against a bar of 11% and 64% for predicting no change", "least_change_taken_as_resolved": "26%"}, "refractive index": {"bar": "missed, with an error in a change of 4.1% among films, against a bar of 3.5% and 19% for predicting no change", "least_change_taken_as_resolved": "7%"}, "dielectric constant κ": {"bar": "missed, with an error in a change of 37% (45% among films), against a bar of 15% and 90% for predicting no change", "least_change_taken_as_resolved": "57%"}, "Tauc gap": {"bar": "missed, with an error in a change of 23%, against a bar of 9% and 39% for predicting no change", "least_change_taken_as_resolved": "26%"}, "mean bond length": {"bar": "missed, with an error in a change of 2.7% among films, against a bar of 2% and 22% for predicting no change", "least_change_taken_as_resolved": "4%"}, "mean coordination number": {"bar": "missed, with an error in a change of 13% (15% among films), against a bar of 10% and 69% for predicting no change", "least_change_taken_as_resolved": "17%"}}}, "atoms_in_the_cell": {"O": 71, "Ta": 26, "Zr": 3}, "density_g_per_cm3": 7.125, "youngs_modulus_gpa": 78.624, "mean_coordination": 5.517, "mean_bond_length_angstrom": 1.96, "formation_energy_ev_per_atom": -3.076, "static_dielectric_constant": 18.823, "refractive_index": 2.091, "tauc_gap_ev": 4.608, "bulk_modulus_gpa": 51.361, "shear_modulus_gpa": 31.579, "electronic_dielectric_constant": 4.193, "hse06_gap_between_levels_at_gamma_ev": 4.584, "failures": [], "structure_from_the_learned_potential": {"cubic_cell_side_angstrom": 11.289, "positions_angstrom": {"O": [[1.528, 1.86, 7.009], [8.572, 7.743, 2.399], [7.474, 5.784, 4.173], [4.583, 1.881, 6.339], [8.538, 2.283, 2.618], [10.29, 9.025, 10.219], [4.069, 4.093, 8.264], [2.471, 0.51, 0.184], [9.676, 6.921, 0.1], [0.372, 8.925, 3.663], [11.09, 6.357, 4.613], [0.382, 10.821, 1.433], [10.598, 11.185, 4.674], [3.966, 6.876, 6.287], [1.545, 10.579, 9.022], [6.441, 8.09, 5.648], [0.859, 8.8, 6.424], [2.806, 2.3, 2.303], [9.703, 9.909, 7.038], [3.713, 5.134, 1.319], [0.238, 7.643, 1.709], [6.422, 5.285, 8.779], [7.906, 0.526, 4.79], [3.41, 1.496, 8.828], [4.035, 9.368, 4.791], [4.579, 10.065, 9.781], [0.811, 7.547, 9.081], [8.625, 10.659, 2.412], [0.897, 2.658, 0.366], [6.905, 9.253, 0.193], [3.283, 6.546, 8.699], [2.836, 4.085, 5.833], [4.998, 11.059, 1.515], [4.656, 7.601, 11.001], [7.317, 9.458, 8.95], [0.535, 3.981, 3.573], [5.675, 2.884, 1.182], [2.415, 10.998, 2.849], [7.112, 1.337, 7.519], [2.505, 5.848, 4.004], [7.31, 7.006, 10.288], [9.257, 3.795, 4.502], [9.042, 7.486, 8.253], [5.095, 0.582, 4.186], [7.573, 4.878, 0.895], [9.383, 8.344, 4.685], [6.162, 9.554, 3.093], [0.97, 3.84, 8.962], [3.321, 9.067, 7.497], [5.548, 7.744, 8.186], [1.6, 8.751, 0.163], [8.388, 5.0, 7.057], [10.345, 2.418, 9.408], [9.82, 3.504, 0.776], [5.704, 10.611, 6.581], [5.65, 5.07, 6.161], [4.8, 4.021, 3.738], [9.666, 1.953, 7.096], [7.764, 2.736, 9.953], [0.573, 5.627, 11.038], [6.286, 7.125, 1.73], [9.074, 11.289, 9.354], [1.418, 6.221, 6.631], [7.379, 0.814, 0.564], [10.977, 1.708, 2.696], [4.941, 6.821, 3.692], [3.267, 8.701, 2.253], [9.911, 5.543, 2.482], [11.247, 4.055, 6.347], [9.576, 4.91, 9.633], [6.784, 2.829, 5.22]], "Ta": [[10.716, 9.462, 5.483], [1.336, 1.259, 1.567], [4.276, 10.51, 3.258], [10.148, 3.674, 2.789], [4.219, 3.513, 2.073], [0.033, 2.759, 7.647], [6.301, 1.039, 5.805], [4.851, 5.797, 7.877], [11.162, 3.946, 10.573], [0.155, 7.584, 10.874], [5.793, 8.637, 9.884], [4.904, 8.943, 6.413], [7.7, 4.434, 5.393], [2.984, 11.214, 9.763], [3.3, 2.691, 7.3], [10.33, 7.312, 3.206], [1.398, 9.344, 2.008], [6.836, 10.578, 1.438], [2.039, 7.623, 7.674], [1.106, 5.053, 5.143], [8.598, 1.627, 8.686], [8.274, 5.877, 8.779], [9.268, 0.676, 3.505], [4.176, 5.545, 4.836], [9.153, 9.406, 8.777], [7.951, 6.652, 0.77]], "Zr": [[4.301, 7.062, 1.569], [7.708, 2.824, 0.652], [6.911, 7.719, 3.778]]}}, "structure_relaxed_by_dft": {"cubic_cell_side_angstrom": 11.253, "positions_angstrom": {"O": [[1.513, 1.796, 6.887], [8.553, 7.799, 2.363], [7.48, 5.792, 4.154], [4.554, 1.922, 6.369], [8.514, 2.286, 2.555], [10.247, 8.997, 10.239], [4.046, 4.073, 8.294], [2.452, 0.462, 0.179], [9.666, 6.857, 0.086], [0.359, 8.887, 3.655], [10.997, 6.336, 4.603], [0.353, 10.77, 1.448], [10.58, 11.188, 4.67], [3.922, 6.869, 6.301], [1.477, 10.496, 9.0], [6.443, 8.067, 5.673], [0.875, 8.813, 6.39], [2.789, 2.287, 2.326], [9.673, 9.89, 7.022], [3.718, 5.101, 1.322], [0.247, 7.607, 1.697], [6.403, 5.268, 8.779], [7.853, 0.553, 4.771], [3.345, 1.442, 8.802], [4.023, 9.359, 4.806], [4.565, 9.992, 9.798], [0.761, 7.542, 9.019], [8.616, 10.657, 2.411], [0.931, 2.63, 0.339], [6.905, 9.182, 0.23], [3.24, 6.542, 8.699], [2.812, 4.106, 5.827], [5.0, 11.054, 1.524], [4.667, 7.527, 11.006], [7.294, 9.42, 8.933], [0.538, 4.031, 3.5], [5.673, 2.832, 1.181], [2.395, 10.973, 2.836], [7.061, 1.327, 7.505], [2.49, 5.887, 4.003], [7.302, 6.979, 10.273], [9.221, 3.757, 4.454], [9.018, 7.453, 8.226], [5.045, 0.603, 4.195], [7.536, 4.838, 0.855], [9.313, 8.349, 4.665], [6.147, 9.538, 3.096], [1.06, 3.727, 8.863], [3.318, 9.077, 7.515], [5.53, 7.712, 8.178], [1.635, 8.7, 0.165], [8.373, 4.949, 7.046], [10.326, 2.398, 9.337], [9.825, 3.499, 0.728], [5.68, 10.595, 6.574], [5.644, 5.102, 6.164], [4.795, 4.021, 3.739], [9.615, 1.903, 7.026], [7.735, 2.777, 9.868], [0.617, 5.586, 10.947], [6.287, 7.07, 1.769], [9.041, 11.25, 9.341], [1.377, 6.233, 6.591], [7.386, 0.784, 0.493], [10.957, 1.73, 2.681], [4.938, 6.833, 3.722], [3.289, 8.7, 2.265], [9.779, 5.563, 2.443], [11.183, 4.036, 6.289], [9.615, 4.882, 9.573], [6.739, 2.845, 5.204]], "Ta": [[10.677, 9.461, 5.464], [1.339, 1.235, 1.571], [4.252, 10.471, 3.249], [10.113, 3.694, 2.728], [4.22, 3.477, 2.074], [0.033, 2.699, 7.55], [6.238, 1.055, 5.782], [4.822, 5.777, 7.892], [11.183, 3.892, 10.482], [0.165, 7.539, 10.833], [5.796, 8.579, 9.891], [4.902, 8.915, 6.427], [7.683, 4.428, 5.371], [2.946, 11.104, 9.724], [3.237, 2.691, 7.325], [10.275, 7.317, 3.193], [1.4, 9.304, 2.002], [6.836, 10.551, 1.433], [2.029, 7.626, 7.644], [1.087, 5.059, 5.117], [8.558, 1.613, 8.634], [8.268, 5.838, 8.766], [9.242, 0.718, 3.508], [4.163, 5.532, 4.838], [9.135, 9.371, 8.768], [7.946, 6.616, 0.795]], "Zr": [[4.295, 7.018, 1.61], [7.679, 2.806, 0.606], [6.928, 7.732, 3.799]]}}, "run_times": ["melt and quench on the learned potential PET-MAD-S 1.6 (with VASP's single points, to correct its pressure), 6 runs (100 atoms): 4,658 to 7,935 s each on 4 vCPUs (AMD EPYC, Intel Xeon).", "r²SCAN+rVV10 relaxation in VASP, 6 runs (100 atoms): 550 to 1,180 s each on 16 vCPUs (AMD EPYC, Intel Xeon).", "r²SCAN response to a field in VASP, 4 runs (100 atoms): 1,276 to 3,746 s each on 16 vCPUs (AMD EPYC, Intel Xeon).", "r²SCAN+rVV10 force constants in VASP, 4 runs (100 atoms): 489 to 897 s each on 16 vCPUs (AMD EPYC, Intel Xeon).", "r²SCAN+rVV10 elastic constants in VASP, 6 runs (100 atoms): 877 to 1,582 s each on 16 vCPUs (AMD EPYC, Intel Xeon).", "HSE06 levels in VASP, 4 runs (100 atoms): 223 to 385 s each on 16 vCPUs (AMD EPYC, Intel Xeon).", "r²SCAN optical spectrum in VASP, 4 runs (100 atoms): 467 to 1,040 s each on 16 vCPUs (AMD EPYC, Intel Xeon)."]}